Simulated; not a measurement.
{"formula": "Li4P4O8N4H4·4H2O", "space_group": "P-1", "property": "effective masses", "method": {"name": "r²SCAN without spin–orbit coupling or phonons, as the bare bands' conductivity masses, averaged over each edge's carriers at 300 K", "program": "The DFT code and BoltzTraP2 26.3.1", "known_error": "We have no test on bands as narrow as its holes', whose masses depend strongly on the functional, and whose real carriers often hop as small polarons, while in our tests the electrons' masses of 12 semiconductors were 8% off HSE06's."}, "notes": ["A carrier's mass is the harmonic mean over directions.", "The distance to the next band is the least at one k-point, among the states within 0.1 eV of the edge.", "A density-of-states mass gives the effective density of states at 300 K, and can lie under the conductivity mass where a band isn't parabolic.", "Values are capped at 50 mₑ. A heavier mass is only rough, and the interpolation's noise can make it far too light.", "Coordinates of k are in the reciprocal axes of the conventional cell.", "The remaining notes are on the crystal's structure and ground state.", "The gap in r²SCAN is typically 20 to 30% too narrow, by our tests."], "structure": {"cell": {"a": 4.86, "b": 8.482, "c": 8.788, "alpha": 101.76, "beta": 102.57, "gamma": 94.29}, "sites": [["Li", "2i", 0.1332, 0.1385, 0.501], ["Li", "2i", 0.1904, 0.4307, 0.0739], ["P", "2i", 0.3957, 0.7732, 0.0052], ["P", "2i", 0.4771, 0.9254, 0.7275], ["O", "2i", 0.1357, 0.334, 0.6641], ["O", "2i", 0.2108, 0.6174, 0.9874], ["O", "2i", 0.2469, 0.9707, 0.6056], ["O", "2i", 0.2886, 0.2317, 0.9572], ["O", "2i", 0.3334, 0.4894, 0.3058], ["O", "2i", 0.3161, 0.1795, 0.3363], ["N", "2i", 0.2979, 0.8329, 0.8335], ["N", "2i", 0.3188, 0.9112, 0.1499], ["H", "2i", 0.0268, 0.6047, 0.3354], ["H", "2i", 0.0832, 0.8253, 0.7908], ["H", "2i", 0.1076, 0.9045, 0.1467], ["H", "2i", 0.1773, 0.3035, 0.7676], ["H", "2i", 0.351, 0.384, 0.3354], ["H", "2i", 0.4744, 0.4531, 0.6682]], "relaxed_in": "r²SCAN", "starting_structure": "a calculated one from the Materials Project"}, "values": {"electron_mass_mₑ": 0.6, "electron_masses_by_direction_mₑ": {"at 12° from a": 0.57, "at 20° from the normal to the ab plane": 0.61, "at 20° from [01−1]": 0.63}, "electron_density_of_states_mass_mₑ": 0.59, "effective_density_of_conduction_states_at_300_K_per_cm3": 1.1e+19, "conduction_bottom_at": "Γ", "distance_to_the_next_conduction_band_eV": 1.67, "hole_mass_mₑ": 48, "hole_masses_by_direction_mₑ": {"at 5° from a": 21, "at 18° from c": "over 50", "at 9° from the normal to the ac plane": "over 50"}, "hole_density_of_states_mass_mₑ": 18, "effective_density_of_valence_states_at_300_K_per_cm3": 1.9e+21, "valence_top_at": "zone-boundary point k = (0, 0, 0.5)", "distance_to_the_next_valence_band_eV": 0.69}, "ground_state": {"method": "r²SCAN", "program": "dft", "energy_above_hull_meV_per_atom": 64, "magnetic_order": "none"}, "notes_on_the_results": {"notes": ["The valence band comes within 0.02 eV of its top at Γ too.", "Holes, whose edge lies at the zone-boundary point k = (0, 0, 0.5): 21.3 mₑ at 5° from a, 110 at 18° from c and 180 at 9° from the normal to the ac plane, with a harmonic mean of 48.5. Their band comes within 0.02 eV of that edge at Γ, where the gap counts as direct. Their density-of-states mass, with all bands and valleys, is 18.0 mₑ. At the edge's own wavevector, the next band lies 0.79 eV lower. Among the states within 0.1 eV of the edge, that vertical distance falls to about 0.69 eV."]}, "run_times": {"this_property": ["r²SCAN single point with band energies, 5 runs (36 atoms, 36 k-points): from 16 s (bands at 82 k-points) to 24 s (bands at 320 k-points) on 16 vCPUs (AMD EPYC), summing to 93 s.", "BoltzTraP2, band interpolation and Boltzmann transport (36 atoms, 2 bands, 429 irreducible k-points): 3 s on 4 vCPUs (Intel Xeon).", "Together these used 25 vCPU-minutes."]}}